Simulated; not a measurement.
{"formula": "AlBr3·6H2O", "space_group": "R-3c", "property": "band gap", "method": {"name": "HSE06, without phonons or spin–orbit coupling, but for the values that name the coupling", "program": "dft", "known_error": "In our tests on crystals of molecules or rare-gas atoms, HSE06's gap was 2 to 4.6 eV narrower than our G₀W₀'s and 3.8 narrower than one measured band gap, though 0.3 above one edge of absorption."}, "structure": {"cell": {"a": 12.336, "c": 11.718}, "sites": [["Al", "6b", 0, 0, 0], ["O", "36f", 0.0325, 0.1369, 0.0934], ["H", "36f", 0.0055, 0.1962, 0.4123], ["H", "36f", 0.0717, 0.1791, 0.6429], ["Br", "18e", 0.728, 0, 0.25]], "relaxed_in": "r²SCAN+rVV10", "starting_structure": "a guess, made by putting other elements into another crystal's structure, and relaxing or resizing it with learned potentials"}, "values": {"band_gap_eV": 5.55, "gap_type": "direct", "valence_top_at": "Γ", "conduction_bottom_at": "Γ", "least_direct_gap_eV": 5.55, "band_gap_with_spin_orbit_eV": 5.51}, "ground_state": {"method": "r²SCAN+rVV10", "program": "dft", "energy_above_hull_meV_per_atom": 0, "band_gap_eV": 4.75, "magnetic_order": "none"}, "notes_on_the_results": {"notes": ["The gap with spin–orbit coupling is HSE06's, less the 0.04 eV that the coupling takes from the gap in r²SCAN on this structure."]}, "run_times": {"this_property": ["HSE06 single point with band energies (44 atoms, 3×3×3 k-mesh, bands at 3 k-points): 47 s on 16 vCPUs (Intel Xeon).", "r²SCAN single point (44 atoms, 3×3×3 k-mesh): 12 s on 4 vCPUs (Intel Xeon).", "r²SCAN single point (44 atoms, 100 k-points): 9 s on 16 vCPUs (Intel Xeon).", "r²SCAN single point with band energies (44 atoms, 3×3×3 k-mesh, bands at 37 k-points): 13 s on 16 vCPUs (Intel Xeon).", "r²SCAN single point with band energies (44 atoms, 3×3×3 k-mesh, bands at 3 k-points): 24 s on 4 vCPUs (Intel Xeon).", "r²SCAN+SOC single point with band energies (44 atoms, 3×3×3 k-mesh, with a search for the band edges over many further k-points): 23 s on 16 vCPUs (Intel Xeon).", "Together these used 27 vCPU-minutes.", "Of these, the runs added for a study of the band edges with spin–orbit coupling (methods run: r²SCAN, r²SCAN+SOC) used 14 vCPU-minutes.", "A calculation may also rest on runs that weren't added for it."]}}